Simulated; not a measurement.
{"step": "cyclo[CH(Si)CHCHCHCH]* → (Cp)* + Si*", "abbreviations": {"Cp": "cyclopentadienyl, C5H5"}, "face": "CoSi₂(111)", "about": "Part of a network of reactions for the thermal atomic layer deposition of CoSi2 on itself. The slab was cut from the crystal at rev-vdW-DF2's lattice (a = 5.349 Å), and is 10.7 Å thick, with its lowest 50% of atoms held and Si outermost. In rev-vdW-DF2 it had the lowest surface energy of 18 endings of 9 low-index faces that aren't polar, each in its smallest cell, at chemical potentials midway between those of the film's equilibria with its two neighbouring solids. In rev-vdW-DF2's tests of this slab with Cl, CO and an adatom, a finer k-mesh than the energies' moved an energy of adsorption by up to 0.02 eV (1.6%), a wider cell (where the site was the same) by 0.01 eV (1.2%), and more held layers by 0.09 eV (7.5%), where the percentages are of those energies' mean size.", "method": "Plane-wave PAW DFT in our DFT code. rev-vdW-DF2 made the structures and vibrations, from starts that learned potentials proposed, and r²SCAN+rVV10, optB88-vdW and RPBE are single points on those structures. optB88-vdW is close kin to rev-vdW-DF2, so their agreement shows little, and RPBE has no dispersion, so it binds large fragments too weakly. A star marks what is adsorbed. Each fragment is alone in its cell on a clean face, where a film that grows is crowded and rough. Energies are electronic, with no zero-point energy unless they say so. The slab is Co36Si72, with its lowest 54 atoms held, in a cell of 1.12 nm² by 30 Å, with a dipole correction. Its k-mesh is 2×2 shifted for structures and 3×3 shifted for energies, which are extrapolated from a Gaussian smearing of 0.2 eV. Each energy had a search for lower electronic states. rev-vdW-DF2's also tested for a magnet, and the other methods have spin only where it found one. Wavenumbers are with the slab held still, so by the reduced mass the stretch of a bond to one of its atoms is too low, by up to about half where that atom is much the lighter. Reactants and products are each at their lowest found, and apart, from runs that aren't among those timed here. Atoms count as bonded within 1.22 times the sum of their covalent radii plus 0.1 Å, and hollows of different stacking aren't told apart.", "search": "The learned potential PET-MAD began 18 scans and 40 guesses with the bonds half made, and refined the lowest, which it also tried at 24 other places. Another learned potential climbed from 32 copies of the lowest tops. DFT tried 4 of the lowest paths, and a lower one may exist. Moves between sites and conformers are taken to be faster than the step. One calculator jumped between all these structures, which is the likely cause of any warning on its trajectory's energy.", "known_errors": ["Against 15 barriers of small molecules on Ru, Rh, Ir and NiAl, derived from measurements (three are those of functionals that match molecular beams, one of them RPBE), the mean absolute error was 0.41 eV (46% of the mean size) in rev-vdW-DF2, 0.50 (55%) in r²SCAN+rVV10, 0.35 (39%) in optB88-vdW and 0.16 (18%) in RPBE. On average rev-vdW-DF2 put the 7 from the gas 0.56 eV (77%) too low, the 5 splittings on the surface 0.29 eV (31%) too low and the 3 recombinations 0.28 eV (22%) too high. In rev-vdW-DF2, 29 differences between them of over 0.2 eV (0.87 on average) were 58% off, and 86% had the right sign. So rev-vdW-DF2 missed our pass mark (0.2 eV and 25%, with differences under 50% off and 85% right in sign). RPBE met it. Trends between faces are barely tested. No measured case had a halogen, a precursor or a large ligand, or was on Mo or a silicide.", "A random 162 steps were searched again on PET-MAD alone, about three times as hard and from another seed. In rev-vdW-DF2 its top was over 0.1 eV lower (about 14% of a typical barrier) in 24, and that much higher in 11. Only 10 of the lower ones were converged saddles that lead to the products, and those were at most 0.5 eV lower.", "As a test of the program alone, VASP made r²SCAN+rVV10 single points on the same structures for 1099 steps of smaller fragments without spin. Its barriers differed from our DFT code's by a mean 0.004 eV (0.6% of their mean size), and by at most 0.03."], "outcome": "The top is a saddle that was converged on DFT's forces, with a negative curvature along its mode. DFT relaxations from its two sides gave the structures before and after it. Those could stop at 0.05 eV/Å, so either may be a shelf and no true minimum.", "top_above_the_reactants_eV": {"rev-vdW-DF2": 0.6, "r²SCAN+rVV10": 0.83, "optB88-vdW": 0.52, "RPBE": 0.93, "range": "0.41 eV, 57% of their mean size (0.31 eV without RPBE)"}, "reaction_energy_eV": {"rev-vdW-DF2": 0.22, "r²SCAN+rVV10": 0.21, "optB88-vdW": 0.31, "RPBE": 0.63, "range": "0.42 eV, 123% of their mean size (0.10 eV without RPBE)", "signs": "agree"}, "rates": {"about": "By transition-state theory, at kT/h over the highest in free energy of the top and the two sides, with no tunnelling, diffusion or count of equivalent paths. Where two fragments meet, a constant is per site, and is to be multiplied by both coverages. The adsorbate's atoms vibrate harmonically on a rigid slab, with imaginary modes and those under 50 cm⁻¹ raised to that, which understates the entropy of what is loosely bound.", "°C": [200, 300, 400], "forward": {"rev-vdW-DF2_zero_point_change_to_the_top_eV": -0.04, "rev-vdW-DF2_prefactor_over_the_top_at_300_°C_per_s": "3.8e+12", "log10_rate_constant_per_s": {"rev-vdW-DF2": [6.6, 7.6, 8.4], "r²SCAN+rVV10": [4.1, 5.6, 6.7], "optB88-vdW": [7.4, 8.3, 9.0], "RPBE": [3.1, 4.7, 5.9], "range": [4.3, 3.6, 3.1], "range_without_RPBE": [3.3, 2.7, 2.3]}}, "backward": {"rev-vdW-DF2_zero_point_change_to_the_top_eV": 0.0, "rev-vdW-DF2_prefactor_over_the_top_at_300_°C_per_s": "9.6e+12", "log10_rate_constant_per_s": {"rev-vdW-DF2": [8.9, 9.6, 10.2], "r²SCAN+rVV10": [6.3, 7.5, 8.3], "optB88-vdW": [10.7, 11.1, 11.4], "RPBE": [9.8, 10.3, 10.8], "range": [4.4, 3.6, 3.1], "range_without_RPBE": [4.4, 3.6, 3.1]}}}, "in_rev-vdW-DF2": {"apart": {"cyclo[CH(Si)CHCHCHCH]*": "Si to 3 Co and 4 Si", "(Cp)*": "C to 1 Si; C to 1 Co and 1 Si (×2)", "Si*": "Si to 3 Co and 4 Si"}, "along_the_path": {"before": {"eV_against_the_top_on_the_structures_mesh": -0.07, "parting_Si1–C2_Å": 2.02, "bonded": "Si to 1 Co and 2 Si; C to 1 Si"}, "top": {"eV_against_the_top_on_the_structures_mesh": 0.0, "parting_Si1–C2_Å": 2.5, "bonded": "Si to 1 Co and 2 Si; C to 1 Si"}, "after": {"eV_against_the_top_on_the_structures_mesh": -0.18, "parting_Si1–C2_Å": 3.4, "bonded": "Si to 3 Co and 4 Si; C to 1 Si"}}, "at_the_top": {"bonds_to_the_slab_Å": {"Si1–Si(s)": [2.43, 2.47], "Si1–Co(s)": [2.49], "C8–Si(s)": [2.02]}, "own_bonds_Å": {"C2–C4": 1.46, "C4–C6": 1.36, "C6–C8": 1.48, "C2–C10": 1.38, "C8–C10": 1.47}, "bader_charge_e": -0.21, "bader_charges_e": {"Si1": 0.29, "C2": -0.14, "C4": -0.06, "C6": -0.04, "C8": -0.48, "C10": -0.04}, "work_function_eV": {"clean": 5.15, "with_it": 4.54}, "d_band_centre_of_the_bonded_atoms_when_clean_eV": -1.26, "largest_move_of_a_slab_atom_Å": 0.08, "wavenumbers_cm-1": "42i 62 79 100 142 194 214 245 256 559 612 705 760 798 806 837 883 894 949 977 1013 1060 1092 1206 1272 1355 1413 1501 2985 3103 3116 3126 3137", "structure_Å": "Si1 0.00 0.00 1.42; C2 0.28 1.68 3.25; H3 0.74 0.89 3.85; C4 -1.15 2.01 3.27; H5 -1.93 1.40 3.73; C6 -1.33 3.19 2.62; H7 -2.27 3.72 2.46; C8 -0.03 3.67 2.11; H9 0.23 4.73 2.23; C10 0.95 2.69 2.60; H11 2.03 2.76 2.45; Co(s) -0.05 1.39 -0.65; Si(s) -2.00 0.37 0.01; Si(s) 1.91 0.37 -0.03; Si(s) -0.05 3.61 0.08"}}, "run_times": ["a search for a fragment's poses with the learned potential PET-MAD (119 atoms): 983 s on 16 vCPUs (AMD EPYC).", "a search for a step's saddles with the learned potential PET-MAD (119 atoms): 3,086 s on 16 vCPUs (AMD EPYC).", "rev-vdW-DF2 search for a saddle and its ends in our DFT code, with the learned potential PET-MAD choosing the steps, 2 runs (119 atoms): 579 to 2,783 s each on 16 vCPUs (AMD EPYC).", "rev-vdW-DF2 relaxation of a slab in our DFT code (108 atoms): 32 s on 16 vCPUs (AMD EPYC).", "rev-vdW-DF2 single point on a slab in our DFT code, with a search for lower electronic states, 3 runs (108 to 119 atoms): 27 to 442 s each on 16 vCPUs (AMD EPYC).", "r²SCAN+rVV10 single point on a slab in our DFT code, with a search for lower electronic states, 2 runs (108 to 119 atoms): 159 to 226 s each on 16 vCPUs (AMD EPYC).", "optB88-vdW single point on a slab in our DFT code, with a search for lower electronic states, 2 runs (108 to 119 atoms): 43 to 107 s each on 16 vCPUs (AMD EPYC).", "RPBE single point on a slab in our DFT code, with a search for lower electronic states, 2 runs (108 to 119 atoms): 38 to 61 s each on 16 vCPUs (AMD EPYC).", "searches for saddles and their ends with a learned potential, and not DFT (119 atoms): 37 s on one shared H100.", "rev-vdW-DF2 force constants of an adsorbate by finite differences in our DFT code, 2 runs (119 atoms): 772 to 844 s each on 16 vCPUs (AMD EPYC)."]}